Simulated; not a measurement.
{"fragment": "CH2CH(O)CCH", "formula": "C4H4O", "face": "Ir(100)", "about": "Part of a network of reactions for the thermal atomic layer deposition of Ir on itself. The slab was cut from the crystal at rev-vdW-DF2's lattice (a = 3.859 Å), and is 7.7 Å thick, with its lowest 60% of atoms held. In rev-vdW-DF2 its surface energy is 22% above that of the lowest face that was tried, (111). In rev-vdW-DF2's tests of this slab with Cl, CO and an adatom, a finer k-mesh than the energies' moved an energy of adsorption by up to 0.009 eV (0.5%), a wider cell (where the site was the same) by 0.02 eV (0.9%), and more held layers by 0.06 eV (3.3%), where the percentages are of those energies' mean size. This face is as it was cut. A real clean Ir(100) takes on a denser, nearly hexagonal top layer, which many adsorbates undo, and which wasn't calculated.", "method": "Plane-wave PAW DFT. rev-vdW-DF2 made the structures and vibrations, from starts that learned potentials proposed, and r²SCAN+rVV10, optB88-vdW and RPBE are single points on those structures. optB88-vdW is close kin to rev-vdW-DF2, so their agreement shows little, and RPBE has no dispersion, so it binds large fragments too weakly. A star marks what is adsorbed. Each fragment is alone in its cell on a clean face, where a film that grows is crowded and rough. Energies are electronic, with no zero-point energy unless they say so. The slab is Ir80, with its lowest 48 atoms held, in a cell of 1.19 nm² by 25 Å, with a dipole correction. Its k-mesh is 2×2 shifted for structures and 3×3 shifted for energies, which are extrapolated from a Gaussian smearing of 0.2 eV. Each energy had a search for lower electronic states. rev-vdW-DF2's also tested for a magnet, and the other methods have spin only where it found one. Free molecules and solids were relaxed in rev-vdW-DF2 too, in cells and meshes of their own, and each method has one cutoff for them and the slab. Atoms count as bonded within 1.22 times the sum of their covalent radii plus 0.1 Å, and hollows of different stacking aren't told apart. Wavenumbers are with the slab held still, so by the reduced mass the stretch of a bond to one of its atoms is too low, by up to about half where that atom is much the lighter.", "search": "The learned potential PET-MAD relaxed 112 starts, which were made by docking it at random sites. It then tried 96 changes to the lowest. Another learned potential relaxed 144 more starts. DFT relaxed 3 of the proposed structures.", "known_errors": ["Against 9 binding energies of H, O and small molecules on Ru, Rh and Ir, derived from measurements, the mean absolute error was 0.33 eV (29% of the mean size) in rev-vdW-DF2, 0.49 (43%) in r²SCAN+rVV10, 0.33 (29%) in optB88-vdW and 0.29 (25%) in RPBE. In rev-vdW-DF2, all of them were too strong. RPBE's error is mostly that of NH₃ and two alkanes, which it binds too weakly or not at all. In rev-vdW-DF2, 7 differences between them of over 0.2 eV (0.61 on average) were 25% off, and 100% had the right sign. So rev-vdW-DF2 missed our pass mark (0.2 eV and 25%, with differences under 50% off and 85% right in sign). Trends between faces are barely tested. No measured case had a halogen, a precursor or a large ligand, or was on Mo or a compound.", "A random 75 early fragments were searched again, about three times as hard and from another seed. In rev-vdW-DF2 that found a state over 0.1 eV lower (3% of a mean formation energy) in 6 of them, by at most 0.8 eV. The larger ones among them had had about 50 to 65 starts on PET-MAD, where later ones have 112."], "first_starts_that_became_something_else_on_PET-MAD": {"CH2C(O)CCH* + H*": 11, "cyclo[CH(CCH)CH2O]*": 7, "CH2CH(O)CC* + H*": 4, "CHCCHO* + CH2*": 3, "others": 11}, "formation_energy_eV": {"reaction": "4 CH4(g) + H2O(g) → CH2CH(O)CCH* + 7 H2(g)", "rev-vdW-DF2": 3.47, "r²SCAN+rVV10": 3.67, "optB88-vdW": 3.53, "RPBE": 5.42, "range": "1.95 eV, 48% of their mean size (0.20 eV without RPBE)", "signs": "agree"}, "in_rev-vdW-DF2": {"bonded": "C to 2 Ir (×2); C to 1 Ir; O to 2 Ir", "bonds_to_the_slab_Å": {"C1–Ir(s)": [2.07, 2.18], "C3–Ir(s)": [2.04, 2.1], "C6–Ir(s)": [2.16], "O9–Ir(s)": [2.09, 2.11]}, "own_bonds_Å": {"C1–H2": 1.1, "C1–C3": 1.42, "C3–C4": 1.53, "C4–H5": 1.11, "C4–C6": 1.53, "C6–H7": 1.1, "C6–H8": 1.1, "C4–O9": 1.48}, "bader_charge_e": -0.87, "bader_charges_e": {"C1": -0.22, "H2": 0.07, "C3": -0.25, "C4": 0.42, "H5": 0.05, "C6": -0.13, "H7": 0.03, "H8": 0.03, "O9": -0.87}, "work_function_eV": {"clean": 5.81, "with_it": 5.15}, "d_band_centre_of_the_bonded_atoms_when_clean_eV": -2.02, "largest_move_of_a_slab_atom_Å": 0.21, "wavenumbers_cm-1": "183 241 290 308 378 432 460 480 547 597 647 707 798 805 875 972 1064 1076 1095 1208 1220 1290 1379 2900 2941 2995 2996", "poses_and_their_eV_above_it_on_the_structures_mesh": [["C to 2 Ir (×2); C to 1 Ir; O to 2 Ir", 0.0], ["C to 2 Ir (×2); C to 1 Ir; O to 2 Ir", 0.05], ["C to 2 Ir (×3); H to 1 Ir; O to 2 Ir", 0.28]], "structure_Å": "C1 0.00 0.00 1.64; H2 -0.10 -0.63 2.53; C3 1.06 0.93 1.52; C4 2.36 1.17 2.28; H5 2.21 1.43 3.35; C6 3.45 0.11 2.11; H7 4.36 0.45 2.62; H8 3.12 -0.83 2.58; O9 2.77 2.44 1.62; Ir(s) -1.37 -0.32 0.11; Ir(s) 1.36 -0.49 0.00; Ir(s) 1.25 2.44 0.16; Ir(s) 4.04 -0.34 0.09; Ir(s) 4.16 2.40 0.07"}, "run_times": ["a search for a fragment's poses with the learned potential PET-MAD (89 atoms): 598 s on 16 vCPUs (AMD EPYC).", "relaxations with a learned potential, and not DFT (89 atoms): 19 s on one shared H100.", "rev-vdW-DF2 relaxation of a slab, 4 runs (80 to 89 atoms): 58 to 139 s each on 16 vCPUs (AMD EPYC, Intel Xeon).", "rev-vdW-DF2 single point on a slab, with a search for lower electronic states, 3 runs (80 to 89 atoms): 29 to 1,454 s each on 16 vCPUs (AMD EPYC, Intel Xeon).", "r²SCAN+rVV10 single point on a slab, with a search for lower electronic states, 2 runs (80 to 89 atoms): 193 to 259 s each on 16 vCPUs (AMD EPYC).", "optB88-vdW single point on a slab, with a search for lower electronic states, 2 runs (80 to 89 atoms): 49 to 200 s each on 16 vCPUs (AMD EPYC, Intel Xeon).", "RPBE single point on a slab, with a search for lower electronic states, 2 runs (80 to 89 atoms): 56 to 77 s each on 16 vCPUs (AMD EPYC, Intel Xeon).", "rev-vdW-DF2 force constants of an adsorbate by finite differences in the DFT code, 2 runs (89 atoms): 653 to 1,320 s each on 16 vCPUs (AMD EPYC, Intel Xeon)."]}